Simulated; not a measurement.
{"formula": "Sc8SnS4", "space_group": "I4/m", "property": "electric field gradients and quadrupole couplings", "method": {"name": "r²SCAN", "program": "dft", "known_error": "In our tests on 74 crystals, 83 quadrupole couplings of various elements lay typically 10% from the measured ones, and within 25% four times in five, though small ones can be far off."}, "notes": ["The gradients are for atoms at rest. Vzz is the tensor's principal value of largest size. A coupling is the size of eQVzz/h, for the isotope's tabulated quadrupole moment Q (Stone, IAEA, INDC(NDS)-0833, 2021). A site's number counts its element's sites in the structure's order.", "Spin–orbit coupling is left out, which can move the gradients at and beside Sn. In our tests it moved some heavy elements' by next to nothing, and Bi's in Bi₂Se₃ by over half."], "caution": "Some of these results are doubtful; see the notes after them.", "structure": {"cell": {"a": 12.139, "c": 3.637}, "sites": [["Sc", "8h", 0.0471, 0.3476, 0], ["Sc", "8h", 0.3334, 0.3712, 0], ["Sn", "2a", 0, 0, 0], ["S", "8h", 0.1553, 0.6893, 0]], "relaxed_in": "r²SCAN", "starting_structure": "a calculated one from the Alexandria database"}, "values": {"sites": {"Sc1": {"Vzz_1e21_V_per_m2": 2.94, "asymmetry": 0.58, "Vzz_axis": "at right angles to c", "isotope": "45Sc", "quadrupole_coupling_size_MHz": 15.7, "highest_NQR_line_MHz": 3.24}, "Sc2": {"Vzz_1e21_V_per_m2": -0.82, "asymmetry": 0.03, "Vzz_axis": "at right angles to c", "isotope": "45Sc", "quadrupole_coupling_size_MHz": 4.36, "highest_NQR_line_MHz": 0.934}, "Sn": {"Vzz_1e21_V_per_m2": 6.39, "asymmetry": 0.0}, "S": {"Vzz_1e21_V_per_m2": 1.22, "asymmetry": 0.03, "isotope": "33S", "quadrupole_coupling_size_MHz": 2.04, "highest_NQR_line_MHz": 1.02}}}, "ground_state": {"method": "r²SCAN", "program": "dft", "energy_above_hull_meV_per_atom": 105, "magnetic_order": "none"}, "notes_on_the_results": {"notes": ["At Sn and S, a coarser mesh of k-points may change the gradient by up to a quarter, or by 0.04 × 10²¹ V/m² where it is small."]}, "run_times": {"this_property": ["r²SCAN single point with electric field gradients, 2 runs (13 atoms): 7 s (768 k-points) and 10 s (324 k-points) on 16 vCPUs."]}}